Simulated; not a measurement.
{"series": "Exchange of hydroxide, oxide or water for C₂H₄O₂, to give Ti(IV) with 2 × acetate, at a net charge of q", "what_changes": "the net charge q, by protons", "about": "These values are gathered from the members' own records, and the series may have further members that aren't given here. A pair of members is compared in the methods that have both. The methods disagree on it if two put it in opposite orders, each by more than any stated margin, and it's otherwise too close to tell if one is within that margin. Signs are counted likewise. A percentage is null where the mean size is within the margin. Agreement between methods doesn't show that they're right.", "quantities": [{"quantity": "log₁₀ K of exchange, with 12 outer waters", "methods_and_checks": ["Single points in def2-TZVPD and SMD water, with any CCSD(T) in a local approximation (DLPNO) and near its basis limit, on B3LYP-D4's structures and vibrations of the lowest forms that a learned potential proposed, at 25 °C. Any CCSD(T) has ωB97M-V's outer waters. All methods share their arrangements, which scatter by about 6 kJ/mol a solute, so small differences between members may be chance. We found too few measured constants of this sort to check it. As a rough guide, this is the check of our binding constants. Against 553 binding constants that were measured, or follow from measured constants, ωB97M-V's values with 12 outer waters were 2.5 powers of ten off on average (50% of their mean size), with a mean error of +1.8.", "The local approximation can err more for a metal's oxo ions than for other species. On seven such reactions it was within 0.04 eV of canonical CCSD(T) for four, and off by 1.0, 2.2 and 2.3 powers of ten for the rest, the last being for HMnO₄'s pKa with no outer waters, which it puts at −2.0 against the canonical −4.3 (about 50% off)."], "members": [{"member": "q = +2", "note": "[TiO(C₂H₄O₂)(H₂O)₄]²⁺ + C₂H₄O₂ ⇌ [TiO(C₂H₄O₂)₂(H₂O)₃]²⁺ + H₂O.", "ωB97M-V": -1.9, "PBE0-D3(BJ)": -2.7, "r²SCAN-D4": -1.7}, {"member": "q = 0", "note": "[Ti(C₂H₃O₂)(OH)₃(H₂O)] + C₂H₄O₂ ⇌ [TiO(C₂H₃O₂)₂(H₂O)₂] + H₂O.", "ωB97M-V": 3.5, "PBE0-D3(BJ)": 1.0, "r²SCAN-D4": 1.6}, {"member": "q = −2", "note": "[TiO(C₂H₃O₂)(OH)₃(H₂O)]²⁻ + C₂H₄O₂ ⇌ [TiO(C₂H₃O₂)₂(OH)₂]²⁻ + 2 H₂O.", "ωB97M-V": 4.5, "PBE0-D3(BJ)": 3.7, "r²SCAN-D4": 2.7, "CCSD(T)": 5.5}]}, {"quantity": "log₁₀ K of exchange, with no outer waters", "methods_and_checks": ["Single points in def2-TZVPD and SMD water, with any CCSD(T) in a local approximation (DLPNO) and near its basis limit, on B3LYP-D4's structures and vibrations of the lowest forms that a learned potential proposed, at 25 °C. Each species' form was chosen by ωB97M-V, allowing for outer waters, and so needn't be its lowest without them, or in another method. We found too few measured constants of this sort to check it. As a rough guide, this is the check of our binding constants. Against 553 binding constants that were measured, or follow from measured constants, ωB97M-V's values with no outer waters were 9.3 powers of ten off on average (185% of their mean size), with a mean error of +9.3.", "The local approximation can err more for a metal's oxo ions than for other species. On seven such reactions it was within 0.04 eV of canonical CCSD(T) for four, and off by 1.0, 2.2 and 2.3 powers of ten for the rest, the last being for HMnO₄'s pKa with no outer waters, which it puts at −2.0 against the canonical −4.3 (about 50% off)."], "members": [{"member": "q = +2", "note": "[TiO(C₂H₄O₂)(H₂O)₄]²⁺ + C₂H₄O₂ ⇌ [TiO(C₂H₄O₂)₂(H₂O)₃]²⁺ + H₂O.", "ωB97M-V": -3.2, "PBE0-D3(BJ)": -2.3, "r²SCAN-D4": -2.2}, {"member": "q = 0", "note": "[Ti(C₂H₃O₂)(OH)₃(H₂O)] + C₂H₄O₂ ⇌ [TiO(C₂H₃O₂)₂(H₂O)₂] + H₂O.", "ωB97M-V": 1.7, "PBE0-D3(BJ)": 0.5, "r²SCAN-D4": 1.0, "LC-ωPBE-D3(BJ)": 2.2}, {"member": "q = −2", "note": "[TiO(C₂H₃O₂)(OH)₃(H₂O)]²⁻ + C₂H₄O₂ ⇌ [TiO(C₂H₃O₂)₂(OH)₂]²⁻ + 2 H₂O.", "ωB97M-V": 8.2, "PBE0-D3(BJ)": 8.0, "r²SCAN-D4": 7.8, "LC-ωPBE-D3(BJ)": 8.7, "CCSD(T)": 9.2}]}, {"quantity": "the product's shortest bond from the centre to that ligand, in Å", "methods_and_checks": ["B3LYP-D4 in C-PCM water, with no outer waters. Each species' form was chosen by ωB97M-V, allowing for outer waters, and so needn't be its lowest without them, or in another method."], "members": [{"member": "q = +2", "note": "In [TiO(C₂H₄O₂)₂(H₂O)₃]²⁺.", "B3LYP-D4": 2.037}, {"member": "q = 0", "note": "In [TiO(C₂H₃O₂)₂(H₂O)₂].", "B3LYP-D4": 2.127}, {"member": "q = −2", "note": "In [TiO(C₂H₃O₂)₂(OH)₂]²⁻.", "B3LYP-D4": 2.21}]}]}